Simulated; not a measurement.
{"material": "amorphous Ga₀.₉Dy₀.₁O₁.₅ on SiGe₃", "family": "amorphous insulators on silicon, germanium and other cubic channels", "design": {"channel": "SiGe3", "host": "Ga", "guest": "Dy", "share": 0.1, "nitrogen": 0}, "what": "band alignment of amorphous Ga₀.₉Dy₀.₁O₁.₅ and SiGe₃(001), as the mean of 10 stacks", "method": "A stack is periodic, with two abrupt interfaces on SiGe₃(001), and has no native oxide, interlayer, hydrogen or fixed charge. The insulator has just enough extra anions to take the electrons of the faces' cut bonds. The channel is an unstrained, ordered cell of eight atoms, and not a random alloy. The insulator was melted and quenched between the faces by the learned potential PET-MAD, with every mass set to 25 u, under restraints that keep the channel whole, its back bonds free of anions, the anions apart and the film unpolarised. Then r²SCAN relaxed it for up to about eight steps at one k-point, with the channel's inner planes held, and lined up the two sides by the potentials at their atoms. The insulator's edges are medians over 6 cells of the glass alone, which PET-MAD quenched and r²SCAN relaxed. They are from PBE0 with 1/ε∞ of exact exchange, in one snapshot of PET-MAD's zero-point and 300 K vibrations. The channel's edges are HSE06's at r²SCAN's lattice, with the valence edge raised as spin–orbit coupling raises r²SCAN's. The code is our DFT code, but for the channel's lattice and spin–orbit shift and the glass's ε∞, which are VASP's. The optical permittivity is from r²SCAN in VASP.", "check_against_measurements": {"summary": "This method failed its check, against internal photoemission from one group on 12 channels and photoemission from seven groups on silicon. Between channels, a change in the insulator's conduction edge over the channel's valence edge was 0.68 eV off (root mean square), where 0.5 was allowed and predicting no change gives 0.70. A change of insulator was 0.69 eV off for electrons, against 0.64, and 0.87 for holes, against 0.92. Without silica, both were about twice as far off as predicting no change. Against internal photoemission, the conduction edges of insulators other than silica lay 0.5 eV too low on silicon, on average, and 0.5 eV too high on germanium. Barriers for holes were 0.7 eV too high on average, and Al₂O₃'s and HfO₂'s on silicon 0.9 to 2.3 eV too high. Nine of the alloy channels weren't compared, SiGe among them. The channel's gap, which the barrier for electrons subtracts, is unchecked, as are the density, the permittivity and the bonds.", "properties": {}}, "known_limit": "Where our DFT code holds a lanthanide's 4f shell in the core, it uses pslibrary's PAW files with an added f projector. That projector was set by agreement with VASP, so a repeat in VASP isn't wholly independent.", "caveats": ["The potential feels no long-range field, and it sets where the ions near the interface end up, and so the interface's dipole. Melting eight pairs again in r²SCAN moved their mean barriers by up to 0.7 eV, and the standard errors leave that out.", "A stack has a gap if r²SCAN gives it over 0.3 eV at its one k-point. The others are averaged in, and the mean is unsound if they are the majority.", "The learned potential treated Dy as Y. DFT has Dy with its 4f shell in the core, so the edges leave out any 4f levels.", "By our own rule, a cell is partly crystallised if its cations' strongest Bragg peak is over half a perfect crystal's. Glassy ones have 0.15 to 0.4 of it, and some lie between.", "The hybrid's gaps of these glasses can miss those of real films by about 2 eV either way. Silica's is 9.9 eV against a measured 8.9 (Afanas'ev and Stesmans, 2000)."], "percent_of_stacks_with_a_gap": 100.0, "channel_gap_ev": 0.817, "values": {"electron_barrier_ev": 0.419, "hole_barrier_ev": 3.65, "insulator_gap_ev": 4.887, "density_g_cm3": 5.43, "optical_permittivity": 3.456}, "standard_errors_of_sampling": {"electron_barrier_ev": 0.102, "hole_barrier_ev": 0.126, "insulator_gap_ev": 0.097, "density_g_cm3": 0.077, "optical_permittivity": 0.037}, "standard_deviation_between_stacks_ev": 0.301, "with_the_glass_edges_from": {"r2scan": {"electron_barrier_ev": -0.315, "hole_barrier_ev": 2.282}, "hse06": {"electron_barrier_ev": 0.042, "hole_barrier_ev": 3.064}, "dielectric_dependent_pbe0_at_rest": {"electron_barrier_ev": 0.504, "hole_barrier_ev": 3.739}}, "partly_crystallised_but_counted_with_the_rest": {"stacks": "0 of 10", "cells_of_the_glass": "0 of 6"}, "definitions": "The barrier for holes is the channel's valence edge less the insulator's, and that for electrons is the insulator's conduction edge less the channel's. By our own rule, the glass's valence edge passes over one filled level for every 20 anions, which in oxides usually puts it 0.2 to 0.7 eV under the highest, and with nitrogen can put it further. Its conduction edge passes over up to as many empty levels that are spread over fewer than ten atoms.", "run_times": ["r²SCAN and HSE06 on the channel's crystal in our DFT code (8 atoms): 227 s on 16 vCPUs (AMD EPYC).", "melt, quench and vibrations of the glass with PET-MAD, 6 runs (120 atoms): 1,575 to 2,671 s each on 4 vCPUs (AMD EPYC, Intel Xeon).", "r²SCAN relaxation of the glass in our DFT code, 6 runs (120 atoms): 193 to 624 s each on 16 vCPUs (AMD EPYC, Intel Xeon).", "levels of the glass in our DFT code, once with HSE06 and twice with dielectric-dependent PBE0, 6 runs (120 atoms): 369 to 720 s each on 16 vCPUs (AMD EPYC).", "melt and quench of the insulator on the channel with PET-MAD, 10 runs (249 atoms): 960 to 1,653 s each on 16 vCPUs (AMD EPYC, Intel Xeon).", "r²SCAN relaxation of the stack in our DFT code, 10 runs (249 atoms): 240 to 558 s each on 16 vCPUs (AMD EPYC, Intel Xeon)."]}